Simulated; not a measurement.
{"formula": "FeCoIrAl", "space_group": "F-43m", "property": "Mössbauer parameters", "of": {"nucleus": "193Ir"}, "method": {"name": "r²SCAN", "program": "dft", "known_error": "In our tests its isomer shifts missed 7 measured ones by 0.12 mm/s on average, of a range of 2.5, but none was in an alloy."}, "notes": ["The parameters are for atoms at rest. They are calculated with harder PAW data than usual. Velocities are for the γ ray of 73 keV.", "The hyperfine field rests on the calculated magnetic order, leaves out its orbital and dipolar parts, which can be as large, and isn't given as a value. It has hardly been tested at this nucleus, and may be several times off.", "The isomer shift is against Ir metal, from the density at the nucleus by a straight line that is fitted to the measured shifts of 7 sites. So few sites make the known error itself unsure, and five of them are complex ions, which we calculated in salts of our own choice.", "The values leave out spin–orbit coupling.", "The remaining notes are on the crystal's structure and ground state.", "r²SCAN puts the magnetic metals Cr, Fe and Co too low in energy beside many of their compounds, so one that has been made can seem unstable, most of all where that element is among its competing phases.", "r²SCAN can give a metal moments that are too large, or that the real one lacks, and can choose the wrong order."], "structure": {"cell": {"a": 5.876}, "sites": [["Fe", "4a", 0, 0, 0], ["Co", "4c", 0.25, 0.25, 0.25], ["Ir", "4d", 0.75, 0.75, 0.75], ["Al", "4b", 0.5, 0.5, 0.5]], "relaxed_in": "r²SCAN", "starting_structure": "a calculated one from the Open Quantum Materials Database"}, "values": {"sites": {"Ir": {"isomer_shift_mm_per_s": 0.63, "quadrupole_splitting_mm_per_s": 0, "contact_hyperfine_field_T": null}}}, "ground_state": {"method": "r²SCAN", "program": "dft", "energy_above_hull_meV_per_atom": 71, "magnetic_order": "ferromagnetic"}, "notes_on_the_results": {"notes": ["At Ir the calculation gives a contact hyperfine field of −42.2 T, counted as positive along the crystal's net spin moment.", "By Löwdin's projections, Ir's d orbitals hold 8.22 electrons. These counts move charge from anions to cations, so they compare only between sites with like neighbours, and to about 0.03 electron."]}, "run_times": {"this_property": ["r²SCAN single point with electric field gradients (4 atoms, 27×27×27 k-mesh, spin-polarised, 800 eV cutoff): 87 s on 16 vCPUs (AMD EPYC).", "r²SCAN single point with electric field gradients (4 atoms, 20×20×20 k-mesh, spin-polarised, 800 eV cutoff): 2.4 min on 4 vCPUs (AMD EPYC).", "r²SCAN single point (4 atoms, 16×16×16 k-mesh, spin-polarised): 47 s on 4 vCPUs (AMD EPYC).", "Together these used 36 vCPU-minutes."]}}